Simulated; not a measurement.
{"formula": "NaCu3Ru4O12", "space_group": "Im-3", "property": "Raman spectrum", "method": {"name": "harmonic modes at Γ, from force constants by displacements in r²SCAN", "program": "The DFT code, with our own scripts for the modes and their symmetries", "known_error": "In our tests on 8 metals, half of 23 measured Raman lines were met within 2.1%, but three were 13 to 15% off."}, "notes": ["Only a few kinds of bond are examined in naming a mode's motion, so it may also stretch others.", "The lines' areas aren't calculated.", "Scattering by magnons is left out.", "The k-points can move a metal's low modes far: in our tests a denser mesh raised one by half in one metal, and made a large imaginary one real in another.", "The remaining notes are on the crystal's structure and ground state.", "Without a U, r²SCAN can turn an insulating oxide or halide with moments into a metal.", "r²SCAN can give a metal moments that are too large, or that the real one lacks, and can choose the wrong order."], "caution": "Some of these results are doubtful; see the notes after them.", "structure": {"cell": {"a": 7.38}, "sites": [["Na", "2a", 0, 0, 0], ["Cu", "6b", 0, 0.5, 0.5], ["Ru", "8c", 0.25, 0.25, 0.25], ["O", "24g", 0, 0.1755, 0.3118]], "relaxed_in": "r²SCAN", "starting_structure": "a measured one from the Crystallography Open Database"}, "values": {"lines_allowed_by_symmetry": 8, "strongest_line_cm-1": null, "strongest_line_percent_of_area": null, "strongest_line_efficiency_1e-9_per_cm_per_sr": null, "total_efficiency_1e-9_per_cm_per_sr": null, "lines": [{"frequency_cm-1": 187, "symmetry": "Tg", "kinetic_energy_and_motion": "O 100%"}, {"frequency_cm-1": 271, "symmetry": "Eg", "kinetic_energy_and_motion": "O 100%"}, {"frequency_cm-1": 379, "symmetry": "Ag", "kinetic_energy_and_motion": "O 100%"}, {"frequency_cm-1": 469, "symmetry": "Tg", "kinetic_energy_and_motion": "O 100%; stretches Cu–O"}, {"frequency_cm-1": 481, "symmetry": "Ag", "kinetic_energy_and_motion": "O 100%; stretches Cu–O"}, {"frequency_cm-1": 518, "symmetry": "Tg", "kinetic_energy_and_motion": "O 100%; stretches Ru–O"}, {"frequency_cm-1": 534, "symmetry": "Eg", "kinetic_energy_and_motion": "O 100%; stretches Cu–O"}, {"frequency_cm-1": 615, "symmetry": "Tg", "kinetic_energy_and_motion": "O 100%; stretches Ru–O"}], "optical_modes_by_where_symmetry_allows_them": {"Raman": "2Ag + 2Eg + 4Tg", "infrared": "11Tu", "neither Raman nor infrared": "2Au + 2Eu"}}, "ground_state": {"method": "r²SCAN", "program": "dft", "energy_above_hull_meV_per_atom": 0, "magnetic_order": "ferrimagnetic"}, "notes_on_the_results": {"notes": ["In r²SCAN the crystal has no gap, so any laser would be in resonance.", "A separate calculation of its harmonic spectrum, by frozen waves, found no imaginary mode at its own wavevectors.", "The remaining notes are on the crystal's structure and ground state.", "The ground state leaves out spin–orbit coupling, which is strong on Ru, and can change or remove the moments, and with them the order and any gap."]}, "run_times": {"this_property": ["r²SCAN finite-difference Γ-point phonons with their ground state (20 atoms, 8×8×8 k-mesh, spin-polarised): 23 min on 16 vCPUs (Intel Xeon)."]}}